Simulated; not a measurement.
{"subject": "rutile GeO₂ with Zr on 2.08% of the Ge sites (7.5×10²⁰ cm⁻³)", "series": ["Dopants on 2.08% of the Ge sites of rutile GeO₂ (7.5×10²⁰ cm⁻³)", "Zr on Ge in rutile GeO₂"], "host": {"name": "rutile GeO₂", "space_group": "P4_2/mnm", "conventional_vectors_ang": {"a": [4.412, 0.0, 0.0], "b": [0.0, 4.412, 0.0], "c": [0.0, 0.0, 2.87]}, "about": "Its lattice was relaxed beforehand in our DFT code, with r²SCAN.", "conduction_edge_at": "Γ", "valence_edge_at": "Γ"}, "cell": {"about": "One neutral dopant in a periodic cell with the undoped lattice, so the dopants form an ordered array, all of them substitutional, with no pairs, clusters or compensating defects. It doesn't show whether so much can be dissolved, or how much of it would be active in a real sample. In particular, one neutral dopant can't form a negative DX centre by taking another's electron.", "formula": "Ge47O96Zr", "nearest_dopants_apart_ang": 12.3, "vectors_ang": [[8.823, 0.0, 8.61], [0.0, 8.823, 8.61], [0.0, -8.823, 8.61]]}, "structure": {"method": "r²SCAN in VASP 6.6.1 (our patched build), on a k-mesh of 3×3×3, through Γ, with our own optimiser. PBEsol first relaxed 6 starts with no symmetry in a cell of 72 atoms: the dopant on its site, with its neighbours moved out or in, with a bond broken in either of two ways, and shaken. r²SCAN then relaxed the lowest few there, each with the symmetry that it nearly had, and the best once more with no symmetry and a bond stretched. The lowest, and up to three others that might be lower at this concentration, were then relaxed in this cell. A form with less symmetry is taken only if it's lower by about 0.03 eV. In r²SCAN, a dopant whose valence differs from the replaced atom's began with a moment, and unless one is given lost it, or was lower without it. A hybrid's own relaxation, which wasn't run, might trap a carrier that this leaves free.", "site": "Ge site, beside 6 O", "point_group": "mmm", "keeps_the_site's_symmetry": true, "dopant's_move_ang": 0.0, "bonds_ang": ["O 2.036", "O 2.036", "O 2.038", "O 2.038", "O 2.038", "O 2.038"], "the_replaced_atom's_bonds_ang": ["O 1.878", "O 1.878", "O 1.878", "O 1.878", "O 1.908", "O 1.908"], "atoms_near_the_dopant_ang": ["Zr 0.000 0.000 0.000", "O 1.439 1.439 0.000", "O -1.439 -1.439 0.000", "O 0.901 -0.901 -1.591", "O 0.901 -0.901 1.591", "O -0.901 0.901 -1.591", "O -0.901 0.901 1.591", "Ge 0.000 0.000 2.944", "Ge 0.000 0.000 -2.945", "O 1.329 -3.030 0.000", "O 3.030 -1.329 0.000", "O -3.030 1.329 0.000", "O -1.329 3.030 0.000", "O 1.358 1.358 2.877", "O 1.358 1.358 -2.877", "O -1.358 -1.358 2.877", "O -1.358 -1.358 -2.877", "Ge 2.222 -2.222 -1.461", "Ge 2.222 -2.222 1.461", "Ge -2.222 2.222 -1.461", "Ge -2.222 2.222 1.461", "Ge 2.246 2.246 1.449", "Ge 2.246 2.246 -1.449", "Ge -2.246 -2.246 1.449", "Ge -2.246 -2.246 -1.449", "O 0.862 3.559 1.441", "O 3.559 0.862 1.441", "O 0.862 3.559 -1.441", "O 3.559 0.862 -1.441", "O -3.559 -0.862 1.441", "O -0.862 -3.559 1.441", "O -3.559 -0.862 -1.441", "O -0.862 -3.559 -1.441"]}, "lattice_strain": {"method": "r²SCAN in VASP 6.6.1 (our patched build): the doped cell's stress, less the undoped cell's and corrected for the plane waves' cutoff and the forces left on its atoms, over the host's stiffness. This is the strain that would free the cell, to first order, averaged over the dopant's orientations. It includes the free carriers' own effect. The bands below are at the undoped lattice, and the gap's further change is the undoped host's under this strain, in r²SCAN.", "known_error": "Against measured lattices, for 17 dopants in Si, Ge, diamond, GaAs, GaSb and two oxides, the median error in the strain over the dopants' density was 0.25 Å³, or 9%, with every sign right, which passed our check. In those oxides, Nb's in SrTiO₃ was 1% too large, and Sn's in In₂O₃ 37% too small. It has no layered host.", "mean_linear_strain_percent": 0.27, "by_axis_percent": {"across c": 0.245, "along c": 0.319}, "linear_strain_over_the_dopants'_density_ang3": 3.61, "gap's_further_change_eV": -0.114}, "bands": {"method": "Each method is a self-consistent run in VASP 6.6.1 (our patched build) on the structure above, with a Gaussian smearing of 0.08 eV and no spin–orbit coupling. Our own script unfolds its orbitals by projecting them on the host's Bloch states. A doped cell's band edge is where most of the weight of the host's edge state has gone, so the dopant's own states may lie in the gap beyond it. Where the dopant splits degenerate states, an edge or valley is the mean of those that fold onto one k-point of the cell. Changes are from the same cell with no dopant, and an edge's own shift is against the mean potential at the cores of the host's atoms beyond the dopant's neighbours. A share on an atom is that of the weight within all the atoms' spheres. Carriers count as free where over half of their orbital (or 35%, if that gives a whole number of them) lies on the host's few states nearest the edge, or nearly all on its nearest dozen, and the edge itself holds some. Two filled orbitals that share one such state evenly count as one. The plane waves reach 430 eV, with the PAW files Ge_d_GW, O_GW and Zr_sv. The array folds host states near the conduction edge onto each other, and the dopant's self-consistent potential mixes them. The scattering potential is the root-mean-square matrix element between those that first become nearly level, about 1.07 eV from the edge and 0.62 Å⁻¹ apart, times the cell's volume. Where a second band is nearly level at the same wavevector, the mean includes the element with it too, which may be zero by symmetry. In the Born approximation the rate of scattering between them goes as its square. It isn't a mobility, and says nothing of scattering between other states. It's left out where the dopant mixes them strongly with further levels. Levels are from the doped cell's valence edge, and their ranges are over the k-points that were run. The dopant's own are the states with over a quarter of their weight on it, within the energies that were looked at.", "known_error": "For 11 isovalent dopants in tetrahedral hosts and In₂O₃, HSE06's change of gap, with the lattice free, always had the measured sign, and a median error of 0.02 eV, or 18% (15 to 34% in the meta-GGAs). It missed our check on the differences between one host's dopants. In our tests on F in ZnO and Al in Si, a cutoff of 620 eV with finer grids moved the meta-GGAs' change of gap, Fermi level and mass by at most 1%. For Al in 54 atoms of Si, a finer k-mesh moved HSE06's by 3%, 1% and under 1%. The array's shape matters. For 147 dopants in two shapes of cell, scaled to one concentration, r²SCAN's change of gap differed by a median of 0.012 eV (28% of it), and for one in ten by over 0.04 eV, or more than its own size.", "r²SCAN, a meta-GGA": {"k_mesh": "3×3×3, through Γ", "spin": "It was run without spin.", "outcome": "It gives no free carriers.", "undoped_gap_eV": 2.453, "gap_change_eV": 0.117, "conduction_edge": {"shift_eV": 0.113, "weight_kept_percent": 96, "on_the_dopant_percent": 0.2}, "valence_edge": {"shift_eV": -0.004, "weight_kept_percent": 99, "on_the_dopant_percent": 0.0}, "gap_between_the_cell's_filled_and_empty_bands_at_the_k_points_run_eV": 2.57, "conduction_band_at_the_level_that_one_electron_for_each_dopant_would_reach": {"slope_over_the_undoped_band's": 0.98, "with_only_the_seven_nearest_put_down_to_the_array": 0.98, "with_the_array's_own_slowing": 0.96, "weight_kept_percent": 96, "on_the_dopant_percent": 0.2, "on_the_replaced_atom_when_undoped_percent": 1.2}, "scattering_potential_for_electrons_eV_ang3": 12.0, "dopant's_own_levels": [{"shell": "d", "lies": "in the conduction band", "mean_eV": 4.33, "range_eV": [4.24, 4.37], "filled_percent": 0, "on_the_dopant_percent": 63}, {"shell": "d", "lies": "in the conduction band", "mean_eV": 5.08, "range_eV": [4.93, 5.14], "filled_percent": 0, "on_the_dopant_percent": 49}, {"shell": "d", "lies": "in the conduction band", "mean_eV": 5.54, "range_eV": [5.41, 5.74], "filled_percent": 0, "on_the_dopant_percent": 68}], "energies_looked_at_eV": [-1.1, 6.1]}, "TASK, a meta-GGA made for band gaps": {"k_mesh": "3×3×3, through Γ", "spin": "It was run without spin.", "outcome": "It gives no free carriers.", "undoped_gap_eV": 3.378, "gap_change_eV": 0.119, "conduction_edge": {"shift_eV": 0.113, "weight_kept_percent": 96, "on_the_dopant_percent": 0.2}, "valence_edge": {"shift_eV": -0.005, "weight_kept_percent": 99, "on_the_dopant_percent": 0.0}, "gap_between_the_cell's_filled_and_empty_bands_at_the_k_points_run_eV": 3.497, "conduction_band_at_the_level_that_one_electron_for_each_dopant_would_reach": {"slope_over_the_undoped_band's": 0.98, "with_only_the_seven_nearest_put_down_to_the_array": 0.97, "with_the_array's_own_slowing": 0.96, "weight_kept_percent": 96, "on_the_dopant_percent": 0.4, "on_the_replaced_atom_when_undoped_percent": 1.2}, "scattering_potential_for_electrons_eV_ang3": 9.0, "dopant's_own_levels": [{"shell": "d", "lies": "in the conduction band", "mean_eV": 5.12, "range_eV": [5.04, 5.21], "filled_percent": 0, "on_the_dopant_percent": 64}, {"shell": "d", "lies": "in the conduction band", "mean_eV": 5.75, "range_eV": [5.67, 5.86], "filled_percent": 0, "on_the_dopant_percent": 54}, {"shell": "d", "lies": "in the conduction band", "mean_eV": 6.22, "range_eV": [6.17, 6.26], "filled_percent": 0, "on_the_dopant_percent": 72}], "energies_looked_at_eV": [-1.2, 7.0]}, "LAK, a meta-GGA made for gaps and bonding": {"k_mesh": "3×3×3, through Γ", "spin": "It was run without spin.", "outcome": "It gives no free carriers.", "undoped_gap_eV": 2.869, "gap_change_eV": 0.118, "conduction_edge": {"shift_eV": 0.114, "weight_kept_percent": 96, "on_the_dopant_percent": 0.2}, "valence_edge": {"shift_eV": -0.005, "weight_kept_percent": 99, "on_the_dopant_percent": 0.0}, "gap_between_the_cell's_filled_and_empty_bands_at_the_k_points_run_eV": 2.987, "conduction_band_at_the_level_that_one_electron_for_each_dopant_would_reach": {"slope_over_the_undoped_band's": 0.98, "with_only_the_seven_nearest_put_down_to_the_array": 0.98, "with_the_array's_own_slowing": 0.96, "weight_kept_percent": 96, "on_the_dopant_percent": 0.3, "on_the_replaced_atom_when_undoped_percent": 1.2}, "scattering_potential_for_electrons_eV_ang3": 12.0, "dopant's_own_levels": [{"shell": "d", "lies": "in the conduction band", "mean_eV": 4.52, "range_eV": [4.45, 4.58], "filled_percent": 0, "on_the_dopant_percent": 60}, {"shell": "d", "lies": "in the conduction band", "mean_eV": 5.54, "range_eV": [5.23, 5.72], "filled_percent": 0, "on_the_dopant_percent": 67}], "energies_looked_at_eV": [-1.1, 6.5]}, "no_result": {"HSE06": "It wasn't run in this cell."}, "agreement": "The methods agree on the number of free carriers. At the undoped lattice the gap widens in r²SCAN, TASK and LAK."}, "run_times": ["PBEsol relaxation of a doped cell in VASP, 6 runs (72 atoms): 240 to 568 s each on 8 vCPUs (AMD EPYC, Intel Xeon).", "r²SCAN relaxation of a doped cell in VASP, 4 runs (72 to 144 atoms): 742 to 7,453 s each on 32 vCPUs (AMD EPYC, Intel Xeon).", "r²SCAN bands of the doped cell in VASP (144 atoms): 1,338 s on 32 vCPUs (AMD EPYC).", "r²SCAN bands of the undoped cell in VASP (144 atoms): 1,900 s on 32 vCPUs (Intel Xeon).", "TASK bands of the doped cell in VASP (144 atoms): 1,863 s on 32 vCPUs (Intel Xeon).", "TASK bands of the undoped cell in VASP (144 atoms): 1,331 s on 32 vCPUs (Intel Xeon).", "LAK bands of the doped cell in VASP (144 atoms): 2,700 s on 32 vCPUs (AMD EPYC).", "LAK bands of the undoped cell in VASP (144 atoms): 2,506 s on 32 vCPUs (AMD EPYC).", "r²SCAN stress of the doped cell in VASP (144 atoms): 3,180 s on 32 vCPUs (AMD EPYC).", "r²SCAN stress of the undoped cell in VASP (144 atoms): 1,690 s on 32 vCPUs (Intel Xeon)."]}